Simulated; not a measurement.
{"formula": "K2BiMoO4(PO4)", "space_group": "Ibca", "property": "infrared spectrum", "method": {"name": "r²SCAN, from the harmonic vibrations at Γ and the Born charges", "program": "dft", "known_error": "In our tests of r²SCAN on 200 measured infrared and Raman lines of 41 crystals, half of the frequencies were within 1.6% and nine in ten within 7%, soft ones worst, but no intensity was compared with a measurement."}, "notes": ["By symmetry, the optical modes are 18Ag + 20B1g + 19B2g + 21B3g, seen in Raman spectra alone; 19B1u + 18B2u + 20B3u, seen in infrared spectra alone; and 18Au, seen in neither.", "Only a few kinds of bond are examined in naming a mode's motion, so it may also stretch others.", "The lines are at their harmonic, transverse frequencies. Stability away from Γ wasn't calculated. Intensities are areas, averaged over directions and for a mole of the formula as it's written. A relative one has the largest as 100, and is null where symmetry forbids the line. Brackets give the direction of the field that is absorbed. Only the main shares of the kinetic energy are given.", "The values leave out spin–orbit coupling.", "The remaining notes are on the crystal's structure and ground state.", "With spin–orbit coupling a gap in r²SCAN is usually too narrow, so it needn't be nearer the real one than the gap without."], "caution": "Some of these results are doubtful; see the notes after them.", "structure": {"cell": {"a": 7.055, "b": 12.471, "c": 19.731}, "sites": [["K", "16f", 0.0329, 0.08, 0.1553], ["Bi", "8d", 0.25, 0.3292, 0], ["Mo", "8e", 0, 0.25, 0.3317], ["P", "8d", 0.25, 0.0724, 0], ["O", "16f", 0.0582, 0.1384, 0.7818], ["O", "16f", 0.0811, 0.15, 0.0114], ["O", "16f", 0.2032, 0.2188, 0.3825], ["O", "16f", 0.2227, 0.0005, 0.5619]], "relaxed_in": "r²SCAN", "starting_structure": "a calculated one from the Materials Project"}, "values": {"infrared_active_lines": 57, "strongest_line_cm-1": 928, "its_intensity_km_per_mol": 1482, "total_intensity_km_per_mol": 9193, "highest_polar_longitudinal_frequency_cm-1": 1105, "lines": [{"frequency_cm-1": 36, "symmetry": "B3u (∥ a)", "relative_intensity": 0, "raman_active": false, "kinetic_energy": "O 57%, Mo 23%"}, {"frequency_cm-1": 36, "symmetry": "B3g", "relative_intensity": null, "raman_active": true, "kinetic_energy": "O 36%, Mo 34%, Bi 25%"}, {"frequency_cm-1": 37, "symmetry": "B1g", "relative_intensity": null, "raman_active": true, "kinetic_energy": "O 35%, Bi 31%, K 26%"}, {"frequency_cm-1": 45, "symmetry": "B2u (∥ b)", "relative_intensity": 0, "raman_active": false, "kinetic_energy": "Mo 46%, O 44%"}, {"frequency_cm-1": 48, "symmetry": "B2g", "relative_intensity": null, "raman_active": true, "kinetic_energy": "O 43%, Mo 37%, K 20%"}, {"frequency_cm-1": 48, "symmetry": "B3g", "relative_intensity": null, "raman_active": true, "kinetic_energy": "O 42%, Mo 37%"}, {"frequency_cm-1": 49, "symmetry": "B3u (∥ a)", "relative_intensity": 0, "raman_active": false, "kinetic_energy": "Bi 33%, O 32%, Mo 18%"}, {"frequency_cm-1": 52, "symmetry": "B3u (∥ a)", "relative_intensity": 0, "raman_active": false, "kinetic_energy": "O 45%, K 28%, Mo 25%"}, {"frequency_cm-1": 54, "symmetry": "B3g", "relative_intensity": null, "raman_active": true, "kinetic_energy": "K 54%, Bi 33%"}, {"frequency_cm-1": 55, "symmetry": "B2u (∥ b)", "relative_intensity": 0, "raman_active": false, "kinetic_energy": "K 33%, O 29%, Bi 22%"}, {"frequency_cm-1": 61, "symmetry": "B2g", "relative_intensity": null, "raman_active": true, "kinetic_energy": "Mo 52%, O 36%"}, {"frequency_cm-1": 62, "symmetry": "B2u (∥ b)", "relative_intensity": 5, "raman_active": false, "kinetic_energy": "K 49%, O 27%, Mo 24%"}, {"frequency_cm-1": 62, "symmetry": "Ag", "relative_intensity": null, "raman_active": true, "kinetic_energy": "O 42%, Bi 42%"}, {"frequency_cm-1": 64, "symmetry": "B1g", "relative_intensity": null, "raman_active": true, "kinetic_energy": "O 28%, Mo 27%, Bi 25%"}, {"frequency_cm-1": 65, "symmetry": "B2g", "relative_intensity": null, "raman_active": true, "kinetic_energy": "K 75%"}, {"frequency_cm-1": 65, "symmetry": "B3g", "relative_intensity": null, "raman_active": true, "kinetic_energy": "K 45%, Bi 31%, O 18%"}, {"frequency_cm-1": 66, "symmetry": "B1u (∥ c)", "relative_intensity": 0, "raman_active": false, "kinetic_energy": "K 72%"}, {"frequency_cm-1": 69, "symmetry": "B3u (∥ a)", "relative_intensity": 0, "raman_active": false, "kinetic_energy": "Bi 42%, K 41%"}, {"frequency_cm-1": 73, "symmetry": "B1u (∥ c)", "relative_intensity": 0, "raman_active": false, "kinetic_energy": "K 88%"}, {"frequency_cm-1": 74, "symmetry": "Ag", "relative_intensity": null, "raman_active": true, "kinetic_energy": "K 90%"}, {"frequency_cm-1": 76, "symmetry": "B3g", "relative_intensity": null, "raman_active": true, "kinetic_energy": "Bi 56%, O 20%"}, {"frequency_cm-1": 77, "symmetry": "B1g", "relative_intensity": null, "raman_active": true, "kinetic_energy": "K 54%, O 33%"}, {"frequency_cm-1": 77, "symmetry": "B2g", "relative_intensity": null, "raman_active": true, "kinetic_energy": "K 80%"}, {"frequency_cm-1": 80, "symmetry": "B3u (∥ a)", "relative_intensity": 0, "raman_active": false, "kinetic_energy": "K 45%, Bi 25%, O 22%"}, {"frequency_cm-1": 82, "symmetry": "Au", "relative_intensity": null, "raman_active": false, "kinetic_energy": "K 92%"}, {"frequency_cm-1": 84, "symmetry": "Ag", "relative_intensity": null, "raman_active": true, "kinetic_energy": "K 58%, Bi 31%"}, {"frequency_cm-1": 85, "symmetry": "B3g", "relative_intensity": null, "raman_active": true, "kinetic_energy": "O 35%, Bi 23%, Mo 19%"}, {"frequency_cm-1": 92, "symmetry": "Au", "relative_intensity": null, "raman_active": false, "kinetic_energy": "Bi 40%, K 30%, O 29%"}, {"frequency_cm-1": 93, "symmetry": "B3u (∥ a)", "relative_intensity": 0, "raman_active": false, "kinetic_energy": "K 57%, O 20%, Bi 16%"}, {"frequency_cm-1": 95, "symmetry": "B2u (∥ b)", "relative_intensity": 4, "raman_active": false, "kinetic_energy": "K 69%"}, {"frequency_cm-1": 96, "symmetry": "B2g", "relative_intensity": null, "raman_active": true, "kinetic_energy": "O 42%, K 30%, Bi 21%"}, {"frequency_cm-1": 97, "symmetry": "B1g", "relative_intensity": null, "raman_active": true, "kinetic_energy": "K 67%, Bi 20%"}, {"frequency_cm-1": 101, "symmetry": "Ag", "relative_intensity": null, "raman_active": true, "kinetic_energy": "O 38%, K 36%, Bi 19%"}, {"frequency_cm-1": 103, "symmetry": "Au", "relative_intensity": null, "raman_active": false, "kinetic_energy": "Mo 35%, O 28%, K 25%"}, {"frequency_cm-1": 104, "symmetry": "B3g", "relative_intensity": null, "raman_active": true, "kinetic_energy": "O 54%"}, {"frequency_cm-1": 104, "symmetry": "B1u (∥ c)", "relative_intensity": 0, "raman_active": false, "kinetic_energy": "Bi 46%, O 20%, K 20%"}, {"frequency_cm-1": 106, "symmetry": "B1u (∥ c)", "relative_intensity": 5, "raman_active": false, "kinetic_energy": "O 39%, Bi 30%, Mo 19%"}, {"frequency_cm-1": 107, "symmetry": "B1g", "relative_intensity": null, "raman_active": true, "kinetic_energy": "Bi 57%, O 21%, K 18%"}, {"frequency_cm-1": 113, "symmetry": "B3u (∥ a)", "relative_intensity": 2, "raman_active": false, "kinetic_energy": "O 66%, Bi 16%"}, {"frequency_cm-1": 118, "symmetry": "Au", "relative_intensity": null, "raman_active": false, "kinetic_energy": "K 70%"}, {"frequency_cm-1": 118, "symmetry": "B1u (∥ c)", "relative_intensity": 0, "raman_active": false, "kinetic_energy": "O 81%, K 15%"}, {"frequency_cm-1": 120, "symmetry": "B3g", "relative_intensity": null, "raman_active": true, "kinetic_energy": "K 73%, O 18%"}, {"frequency_cm-1": 121, "symmetry": "B2u (∥ b)", "relative_intensity": 1, "raman_active": false, "kinetic_energy": "K 61%, O 31%"}, {"frequency_cm-1": 130, "symmetry": "B1g", "relative_intensity": null, "raman_active": true, "kinetic_energy": "O 41%, K 20%"}, {"frequency_cm-1": 130, "symmetry": "Ag", "relative_intensity": null, "raman_active": true, "kinetic_energy": "O 55%, Mo 37%"}, {"frequency_cm-1": 133, "symmetry": "B3u (∥ a)", "relative_intensity": 39, "raman_active": false, "kinetic_energy": "O 51%, Bi 21%, P 20%", "motion": "shifts PO₄ groups"}, {"frequency_cm-1": 135, "symmetry": "B3g", "relative_intensity": null, "raman_active": true, "kinetic_energy": "O 77%"}, {"frequency_cm-1": 136, "symmetry": "Au", "relative_intensity": null, "raman_active": false, "kinetic_energy": "O 68%, K 22%", "motion": "turns PO₄ groups"}, {"frequency_cm-1": 140, "symmetry": "B1u (∥ c)", "relative_intensity": 0, "raman_active": false, "kinetic_energy": "Bi 32%, K 31%, O 23%"}, {"frequency_cm-1": 140, "symmetry": "Ag", "relative_intensity": null, "raman_active": true, "kinetic_energy": "O 45%, K 38%"}, {"frequency_cm-1": 141, "symmetry": "B1g", "relative_intensity": null, "raman_active": true, "kinetic_energy": "O 42%, K 34%"}, {"frequency_cm-1": 141, "symmetry": "B2g", "relative_intensity": null, "raman_active": true, "kinetic_energy": "O 70%, K 27%"}, {"frequency_cm-1": 142, "symmetry": "B2u (∥ b)", "relative_intensity": 1, "raman_active": false, "kinetic_energy": "O 86%", "motion": "turns PO₄ groups"}, {"frequency_cm-1": 148, "symmetry": "B2g", "relative_intensity": null, "raman_active": true, "kinetic_energy": "Bi 47%, O 42%"}, {"frequency_cm-1": 149, "symmetry": "B3u (∥ a)", "relative_intensity": 1, "raman_active": false, "kinetic_energy": "O 65%"}, {"frequency_cm-1": 150, "symmetry": "B3g", "relative_intensity": null, "raman_active": true, "kinetic_energy": "O 75%"}, {"frequency_cm-1": 153, "symmetry": "B2u (∥ b)", "relative_intensity": 24, "raman_active": false, "kinetic_energy": "O 75%"}, {"frequency_cm-1": 154, "symmetry": "Au", "relative_intensity": null, "raman_active": false, "kinetic_energy": "O 68%, Bi 17%"}, {"frequency_cm-1": 158, "symmetry": "B1g", "relative_intensity": null, "raman_active": true, "kinetic_energy": "O 33%, Bi 22%, Mo 21%"}, {"frequency_cm-1": 161, "symmetry": "B2g", "relative_intensity": null, "raman_active": true, "kinetic_energy": "O 40%, K 34%, Bi 23%"}, {"frequency_cm-1": 162, "symmetry": "B2u (∥ b)", "relative_intensity": 27, "raman_active": false, "kinetic_energy": "O 60%, K 26%"}, {"frequency_cm-1": 163, "symmetry": "B1u (∥ c)", "relative_intensity": 3, "raman_active": false, "kinetic_energy": "O 53%, P 20%, Bi 18%", "motion": "shifts PO₄ groups"}, {"frequency_cm-1": 169, "symmetry": "B3g", "relative_intensity": null, "raman_active": true, "kinetic_energy": "O 78%"}, {"frequency_cm-1": 171, "symmetry": "B3u (∥ a)", "relative_intensity": 1, "raman_active": false, "kinetic_energy": "K 61%, O 35%"}, {"frequency_cm-1": 171, "symmetry": "B1u (∥ c)", "relative_intensity": 13, "raman_active": false, "kinetic_energy": "O 41%, K 36%"}, {"frequency_cm-1": 174, "symmetry": "Au", "relative_intensity": null, "raman_active": false, "kinetic_energy": "K 57%, O 31%"}, {"frequency_cm-1": 175, "symmetry": "B3g", "relative_intensity": null, "raman_active": true, "kinetic_energy": "O 65%, K 33%"}, {"frequency_cm-1": 176, "symmetry": "B1g", "relative_intensity": null, "raman_active": true, "kinetic_energy": "O 49%, K 36%"}, {"frequency_cm-1": 179, "symmetry": "Ag", "relative_intensity": null, "raman_active": true, "kinetic_energy": "K 59%, O 31%"}, {"frequency_cm-1": 183, "symmetry": "B2u (∥ b)", "relative_intensity": 0, "raman_active": false, "kinetic_energy": "O 71%, K 27%"}, {"frequency_cm-1": 190, "symmetry": "B2g", "relative_intensity": null, "raman_active": true, "kinetic_energy": "O 82%, K 17%"}, {"frequency_cm-1": 197, "symmetry": "B3u (∥ a)", "relative_intensity": 5, "raman_active": false, "kinetic_energy": "O 95%", "motion": "turns PO₄ groups"}, {"frequency_cm-1": 198, "symmetry": "B1g", "relative_intensity": null, "raman_active": true, "kinetic_energy": "O 85%", "motion": "turns PO₄ groups"}, {"frequency_cm-1": 208, "symmetry": "B3g", "relative_intensity": null, "raman_active": true, "kinetic_energy": "O 80%", "motion": "turns PO₄ groups"}, {"frequency_cm-1": 214, "symmetry": "Ag", "relative_intensity": null, "raman_active": true, "kinetic_energy": "O 83%", "motion": "shifts PO₄ groups"}, {"frequency_cm-1": 215, "symmetry": "B1u (∥ c)", "relative_intensity": 3, "raman_active": false, "kinetic_energy": "O 77%"}, {"frequency_cm-1": 237, "symmetry": "B3u (∥ a)", "relative_intensity": 0, "raman_active": false, "kinetic_energy": "O 91%", "motion": "turns PO₄ groups"}, {"frequency_cm-1": 242, "symmetry": "B2g", "relative_intensity": null, "raman_active": true, "kinetic_energy": "O 73%, P 24%", "motion": "shifts PO₄ groups"}, {"frequency_cm-1": 261, "symmetry": "B1g", "relative_intensity": null, "raman_active": true, "kinetic_energy": "O 85%", "motion": "turns PO₄ groups"}, {"frequency_cm-1": 262, "symmetry": "Au", "relative_intensity": null, "raman_active": false, "kinetic_energy": "O 64%, P 29%", "motion": "shifts PO₄ groups"}, {"frequency_cm-1": 279, "symmetry": "B1u (∥ c)", "relative_intensity": 0, "raman_active": false, "kinetic_energy": "O 97%", "motion": "turns PO₄ groups"}, {"frequency_cm-1": 307, "symmetry": "Ag", "relative_intensity": null, "raman_active": true, "kinetic_energy": "O 99%"}, {"frequency_cm-1": 309, "symmetry": "B1g", "relative_intensity": null, "raman_active": true, "kinetic_energy": "O 99%"}, {"frequency_cm-1": 311, "symmetry": "Au", "relative_intensity": null, "raman_active": false, "kinetic_energy": "O 95%"}, {"frequency_cm-1": 311, "symmetry": "B1u (∥ c)", "relative_intensity": 1, "raman_active": false, "kinetic_energy": "O 95%"}, {"frequency_cm-1": 315, "symmetry": "B1u (∥ c)", "relative_intensity": 6, "raman_active": false, "kinetic_energy": "O 91%"}, {"frequency_cm-1": 318, "symmetry": "B3u (∥ a)", "relative_intensity": 0, "raman_active": false, "kinetic_energy": "O 84%, Mo 15%"}, {"frequency_cm-1": 320, "symmetry": "Au", "relative_intensity": null, "raman_active": false, "kinetic_energy": "O 92%"}, {"frequency_cm-1": 321, "symmetry": "B1g", "relative_intensity": null, "raman_active": true, "kinetic_energy": "O 97%"}, {"frequency_cm-1": 322, "symmetry": "B2u (∥ b)", "relative_intensity": 1, "raman_active": false, "kinetic_energy": "O 82%, Mo 18%"}, {"frequency_cm-1": 327, "symmetry": "Ag", "relative_intensity": null, "raman_active": true, "kinetic_energy": "O 89%"}, {"frequency_cm-1": 327, "symmetry": "B3g", "relative_intensity": null, "raman_active": true, "kinetic_energy": "O 82%, Mo 17%"}, {"frequency_cm-1": 333, "symmetry": "B3u (∥ a)", "relative_intensity": 0, "raman_active": false, "kinetic_energy": "O 81%, Mo 17%"}, {"frequency_cm-1": 335, "symmetry": "B2g", "relative_intensity": null, "raman_active": true, "kinetic_energy": "O 83%, Mo 15%"}, {"frequency_cm-1": 335, "symmetry": "Ag", "relative_intensity": null, "raman_active": true, "kinetic_energy": "O 99%"}, {"frequency_cm-1": 336, "symmetry": "B1u (∥ c)", "relative_intensity": 1, "raman_active": false, "kinetic_energy": "O 98%"}, {"frequency_cm-1": 338, "symmetry": "B1g", "relative_intensity": null, "raman_active": true, "kinetic_energy": "O 90%"}, {"frequency_cm-1": 341, "symmetry": "Au", "relative_intensity": null, "raman_active": false, "kinetic_energy": "O 98%"}, {"frequency_cm-1": 345, "symmetry": "B3g", "relative_intensity": null, "raman_active": true, "kinetic_energy": "O 85%"}, {"frequency_cm-1": 352, "symmetry": "B2u (∥ b)", "relative_intensity": 0, "raman_active": false, "kinetic_energy": "O 82%, Mo 17%"}, {"frequency_cm-1": 353, "symmetry": "B2g", "relative_intensity": null, "raman_active": true, "kinetic_energy": "O 99%", "motion": "bends PO₄ groups"}, {"frequency_cm-1": 362, "symmetry": "Ag", "relative_intensity": null, "raman_active": true, "kinetic_energy": "O 99%", "motion": "bends PO₄ groups"}, {"frequency_cm-1": 372, "symmetry": "B2g", "relative_intensity": null, "raman_active": true, "kinetic_energy": "O 80%, Mo 18%"}, {"frequency_cm-1": 378, "symmetry": "B2u (∥ b)", "relative_intensity": 0, "raman_active": false, "kinetic_energy": "O 98%", "motion": "bends PO₄ groups"}, {"frequency_cm-1": 383, "symmetry": "Au", "relative_intensity": null, "raman_active": false, "kinetic_energy": "O 100%", "motion": "bends PO₄ groups"}, {"frequency_cm-1": 443, "symmetry": "Au", "relative_intensity": null, "raman_active": false, "kinetic_energy": "O 99%", "motion": "bends PO₄ groups"}, {"frequency_cm-1": 450, "symmetry": "B2g", "relative_intensity": null, "raman_active": true, "kinetic_energy": "O 98%", "motion": "bends PO₄ groups"}, {"frequency_cm-1": 472, "symmetry": "Ag", "relative_intensity": null, "raman_active": true, "kinetic_energy": "O 100%", "motion": "bends PO₄ groups"}, {"frequency_cm-1": 498, "symmetry": "B2u (∥ b)", "relative_intensity": 0, "raman_active": false, "kinetic_energy": "O 99%", "motion": "bends PO₄ groups"}, {"frequency_cm-1": 516, "symmetry": "B3u (∥ a)", "relative_intensity": 6, "raman_active": false, "kinetic_energy": "O 75%, P 25%", "motion": "bends PO₄ groups"}, {"frequency_cm-1": 520, "symmetry": "B1u (∥ c)", "relative_intensity": 0, "raman_active": false, "kinetic_energy": "O 75%, P 25%", "motion": "bends PO₄ groups"}, {"frequency_cm-1": 530, "symmetry": "B3g", "relative_intensity": null, "raman_active": true, "kinetic_energy": "O 79%, P 21%", "motion": "bends PO₄ groups"}, {"frequency_cm-1": 532, "symmetry": "B1g", "relative_intensity": null, "raman_active": true, "kinetic_energy": "O 79%, P 21%", "motion": "bends PO₄ groups"}, {"frequency_cm-1": 545, "symmetry": "B3u (∥ a)", "relative_intensity": 0, "raman_active": false, "kinetic_energy": "O 79%, P 21%", "motion": "bends PO₄ groups"}, {"frequency_cm-1": 549, "symmetry": "B1u (∥ c)", "relative_intensity": 7, "raman_active": false, "kinetic_energy": "O 80%, P 20%", "motion": "bends PO₄ groups"}, {"frequency_cm-1": 564, "symmetry": "B3g", "relative_intensity": null, "raman_active": true, "kinetic_energy": "O 78%, P 21%", "motion": "bends PO₄ groups"}, {"frequency_cm-1": 569, "symmetry": "B1g", "relative_intensity": null, "raman_active": true, "kinetic_energy": "O 78%, P 22%", "motion": "bends PO₄ groups"}, {"frequency_cm-1": 581, "symmetry": "B2u (∥ b)", "relative_intensity": 25, "raman_active": false, "kinetic_energy": "O 65%, P 34%", "motion": "bends PO₄ groups"}, {"frequency_cm-1": 585, "symmetry": "Ag", "relative_intensity": null, "raman_active": true, "kinetic_energy": "O 66%, P 33%", "motion": "bends PO₄ groups"}, {"frequency_cm-1": 610, "symmetry": "Au", "relative_intensity": null, "raman_active": false, "kinetic_energy": "O 77%, P 22%", "motion": "bends PO₄ groups"}, {"frequency_cm-1": 616, "symmetry": "B2g", "relative_intensity": null, "raman_active": true, "kinetic_energy": "O 75%, P 24%", "motion": "bends PO₄ groups"}, {"frequency_cm-1": 743, "symmetry": "B3u (∥ a)", "relative_intensity": 68, "raman_active": false, "kinetic_energy": "O 75%, Mo 24%", "motion": "stretches Mo–O"}, {"frequency_cm-1": 744, "symmetry": "B3g", "relative_intensity": null, "raman_active": true, "kinetic_energy": "O 75%, Mo 25%", "motion": "stretches Mo–O"}, {"frequency_cm-1": 795, "symmetry": "B1u (∥ c)", "relative_intensity": 92, "raman_active": false, "kinetic_energy": "O 81%, Mo 19%", "motion": "stretches Mo–O"}, {"frequency_cm-1": 800, "symmetry": "B2u (∥ b)", "relative_intensity": 12, "raman_active": false, "kinetic_energy": "O 79%, Mo 20%", "motion": "stretches Mo–O"}, {"frequency_cm-1": 805, "symmetry": "B2g", "relative_intensity": null, "raman_active": true, "kinetic_energy": "O 80%, Mo 20%", "motion": "stretches Mo–O"}, {"frequency_cm-1": 809, "symmetry": "B1g", "relative_intensity": null, "raman_active": true, "kinetic_energy": "O 80%, Mo 20%", "motion": "stretches Mo–O"}, {"frequency_cm-1": 830, "symmetry": "Au", "relative_intensity": null, "raman_active": false, "kinetic_energy": "O 83%, Mo 16%", "motion": "stretches Mo–O"}, {"frequency_cm-1": 852, "symmetry": "B2g", "relative_intensity": null, "raman_active": true, "kinetic_energy": "O 78%, Mo 22%", "motion": "stretches Mo–O"}, {"frequency_cm-1": 854, "symmetry": "Ag", "relative_intensity": null, "raman_active": true, "kinetic_energy": "O 83%, Mo 16%", "motion": "stretches Mo–O"}, {"frequency_cm-1": 866, "symmetry": "B2u (∥ b)", "relative_intensity": 41, "raman_active": false, "kinetic_energy": "O 78%, Mo 21%", "motion": "stretches Mo–O"}, {"frequency_cm-1": 866, "symmetry": "B3g", "relative_intensity": null, "raman_active": true, "kinetic_energy": "O 79%, Mo 21%", "motion": "stretches Mo–O"}, {"frequency_cm-1": 904, "symmetry": "B3u (∥ a)", "relative_intensity": 2, "raman_active": false, "kinetic_energy": "O 79%, Mo 20%", "motion": "stretches Mo–O"}, {"frequency_cm-1": 912, "symmetry": "B1g", "relative_intensity": null, "raman_active": true, "kinetic_energy": "O 98%", "motion": "stretches Mo–O"}, {"frequency_cm-1": 913, "symmetry": "B1u (∥ c)", "relative_intensity": 6, "raman_active": false, "kinetic_energy": "O 97%", "motion": "stretches Mo–O"}, {"frequency_cm-1": 915, "symmetry": "Ag", "relative_intensity": null, "raman_active": true, "kinetic_energy": "O 96%", "motion": "stretches Mo–O"}, {"frequency_cm-1": 915, "symmetry": "Au", "relative_intensity": null, "raman_active": false, "kinetic_energy": "O 97%", "motion": "stretches Mo–O"}, {"frequency_cm-1": 928, "symmetry": "B3u (∥ a)", "relative_intensity": 100, "raman_active": false, "kinetic_energy": "O 56%, P 43%", "motion": "stretches P–O antisymmetrically"}, {"frequency_cm-1": 936, "symmetry": "B3g", "relative_intensity": null, "raman_active": true, "kinetic_energy": "O 55%, P 45%", "motion": "stretches P–O antisymmetrically"}, {"frequency_cm-1": 939, "symmetry": "B1u (∥ c)", "relative_intensity": 0, "raman_active": false, "kinetic_energy": "O 57%, P 42%", "motion": "stretches P–O antisymmetrically"}, {"frequency_cm-1": 946, "symmetry": "B1g", "relative_intensity": null, "raman_active": true, "kinetic_energy": "O 56%, P 44%", "motion": "stretches P–O antisymmetrically"}, {"frequency_cm-1": 947, "symmetry": "B2u (∥ b)", "relative_intensity": 0, "raman_active": false, "kinetic_energy": "O 100%", "motion": "stretches P–O symmetrically"}, {"frequency_cm-1": 950, "symmetry": "B2g", "relative_intensity": null, "raman_active": true, "kinetic_energy": "O 100%", "motion": "stretches P–O symmetrically"}, {"frequency_cm-1": 953, "symmetry": "Au", "relative_intensity": null, "raman_active": false, "kinetic_energy": "O 100%", "motion": "stretches P–O symmetrically"}, {"frequency_cm-1": 955, "symmetry": "Ag", "relative_intensity": null, "raman_active": true, "kinetic_energy": "O 100%", "motion": "stretches P–O symmetrically"}, {"frequency_cm-1": 1037, "symmetry": "B1g", "relative_intensity": null, "raman_active": true, "kinetic_energy": "O 58%, P 42%", "motion": "stretches P–O antisymmetrically"}, {"frequency_cm-1": 1037, "symmetry": "B3g", "relative_intensity": null, "raman_active": true, "kinetic_energy": "O 58%, P 42%", "motion": "stretches P–O antisymmetrically"}, {"frequency_cm-1": 1043, "symmetry": "B2g", "relative_intensity": null, "raman_active": true, "kinetic_energy": "O 56%, P 44%", "motion": "stretches P–O antisymmetrically"}, {"frequency_cm-1": 1046, "symmetry": "B2u (∥ b)", "relative_intensity": 90, "raman_active": false, "kinetic_energy": "O 57%, P 43%", "motion": "stretches P–O antisymmetrically"}, {"frequency_cm-1": 1052, "symmetry": "Ag", "relative_intensity": null, "raman_active": true, "kinetic_energy": "O 58%, P 42%", "motion": "stretches P–O antisymmetrically"}, {"frequency_cm-1": 1060, "symmetry": "B1u (∥ c)", "relative_intensity": 18, "raman_active": false, "kinetic_energy": "O 57%, P 43%", "motion": "stretches P–O antisymmetrically"}, {"frequency_cm-1": 1060, "symmetry": "B3u (∥ a)", "relative_intensity": 0, "raman_active": false, "kinetic_energy": "O 57%, P 42%", "motion": "stretches P–O antisymmetrically"}, {"frequency_cm-1": 1120, "symmetry": "Au", "relative_intensity": null, "raman_active": false, "kinetic_energy": "O 56%, P 43%", "motion": "stretches P–O antisymmetrically"}]}, "ground_state": {"method": "r²SCAN", "program": "dft", "energy_above_hull_meV_per_atom": 0, "magnetic_order": "none"}, "notes_on_the_results": {"notes": ["The second strongest line, at 795 cm⁻¹, is 92% as strong as the strongest, so a small error could make them change places.", "The Born charges, as means over directions and each element's atoms, are 1.28 for K, 4.89 for Bi, 3.73 for Mo, 3.42 for P and −1.82 for O. A line's dipole needn't follow from the mean Born charges, since their principal values run from 3.69 to 5.56 for Bi, from 1.92 to 4.85 for P and from −3.96 to −0.65 for O.", "The remaining notes are on the crystal's structure and ground state.", "The ground state's band edges weren't searched for again with spin–orbit coupling, so its gap with that may be too wide.", "Without spin–orbit coupling, a wide gap in r²SCAN of an oxide of Bi is typically within about 10% of the measured edge of absorption."]}, "run_times": {"this_property": ["r²SCAN DFPT Γ-point phonons, permittivity and Born charges with their ground state (52 atoms, 16 k-points, further k-points of its own for the field's response): 4.2 min on 16 vCPUs (Intel Xeon)."]}}